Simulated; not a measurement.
{"formula": "WNiP2", "space_group": "P6_3/mmc", "property": "band gap", "method": {"name": "HSE06, without phonons or spin–orbit coupling, but for the values that name the coupling", "program": "dft", "known_error": "In our tests HSE06 closed several narrow gaps, of up to 0.3 eV, and an optical one of 0.75 eV. A zero can also be false where the real crystal has a lower symmetry."}, "caution": "The crystal's structure or ground state is in some doubt; see the notes after the results.", "values": {"band_gap_eV": 0.0, "band_gap_with_spin_orbit_eV": 0.0}, "structure": {"cell": {"a": 3.334, "c": 11.163}, "sites": [["W", "2b", 0, 0, 0.25], ["Ni", "2a", 0, 0, 0], ["P", "4f", "1/3", "2/3", 0.1129]], "relaxed_in": "r²SCAN", "starting_structure": "a calculated one from the Materials Project"}, "ground_state": {"method": "r²SCAN", "program": "dft", "energy_above_hull_meV_per_atom": 0, "band_gap_eV": 0.0, "band_gap_with_spin_orbit_eV": 0.0, "magnetic_order": "none"}, "notes_on_the_results": {"notes": ["When HSE06 is made self-consistent with spin–orbit coupling, there is still no gap.", "The remaining notes are on the crystal's structure and ground state.", "Learned potentials relaxed some other structures of this formula and put them higher, and DFT didn't calculate them, so one may still be lower."]}, "run_times": {"this_property": ["HSE06 single point with band energies (8 atoms, 192 k-points, bands at 6 k-points): 88 s on 16 vCPUs (AMD EPYC).", "r²SCAN+SOC single point with band energies (8 atoms, 300 k-points, with a search for the band edges): 42 s on 16 vCPUs (Intel Xeon).", "HSE06+SOC single point with band energies (8 atoms, 192 k-points, bands at 2 k-points): 2.5 min on 16 vCPUs (AMD EPYC).", "Together these used 75 vCPU-minutes."]}}